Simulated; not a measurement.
{"formula": "Yb2Ni12P7", "space_group": "P-6", "property": "a calculation that gave no result", "of": "relaxed structure and ground state", "method": {"name": "r²SCAN0", "program": "dft", "in_general": "The crystal is relaxed with density functional theory in a plane-wave PAW code, using r²SCAN0, a hybrid of r²SCAN with a quarter of exact exchange, with spin. DFT starts from a learned potential's guess (PET-MAD or PET-OMat) where that lies near the starting structure, and from the starting structure too where the guess goes far. A few collinear magnetic orders are tried wherever a moment survives, and the relaxation keeps the starting symmetry unless such an order lowers it. All this is at 0 K, for perfectly ordered crystals, without zero-point energy, spin–orbit coupling, a Hubbard U or long-range dispersion forces. Here r²SCAN relaxes each crystal first and searches its magnetic orders. r²SCAN0 then relaxes it again on a coarser k-mesh, and its energy is corrected to the usual mesh by the change that r²SCAN shows between the two. In HSE06, where we tested it, that leaves an error of about 2 meV per atom in an insulator, and up to 20 in a metal. Where both functionals give a crystal no moments and a gap of over 0.15 eV, and r²SCAN shows that the coarser mesh displaces its structure, that is corrected in the same way."}, "notes": ["Its times may leave out other runs that it had begun."], "structure": {"relaxed_in": null, "starting_structure": "a calculated one from the Materials Project", "before_relaxation": {"space_group": "P-6", "cell": {"a": 9.016, "c": 3.658}, "sites": [["Yb", "1a", 0, 0, 0], ["Yb", "1d", "1/3", "2/3", 0.5], ["Ni", "3j", 0.1019, 0.394, 0], ["Ni", "3j", 0.3903, 0.2104, 0], ["Ni", "3k", 0.0469, 0.764, 0.5], ["Ni", "3k", 0.5464, 0.1195, 0.5], ["P", "1e", "2/3", "1/3", 0], ["P", "3j", 0.0746, 0.6274, 0], ["P", "3k", 0.2617, 0.0375, 0.5]]}}, "notes_on_the_results": {"notes": ["The electrons lost their state as the crystal relaxed in r²SCAN0."]}, "run_times": {"this_calculation": ["r²SCAN single point, 2 runs (21 atoms): 1.7 min (160 k-points, light settings) and 8.0 min (63 k-points, spin-polarised) on 4 vCPUs (Intel Xeon).", "r²SCAN single point, 10 runs: from 62 s to 6.4 min (both of those: 21 atoms, 160 k-points, spin-polarised, light settings) on 16 vCPUs, summing to 36 min.", "r²SCAN single point (21 atoms, 160 k-points, spin-polarised, light settings): 7.2 min on 32 vCPUs (AMD EPYC).", "r²SCAN relaxation (21 atoms, 250 k-points, 7 steps): 2.8 min on 16 vCPUs (AMD EPYC).", "r²SCAN0 single point (21 atoms, 63 k-points): 10 min on 16 vCPUs (Intel Xeon).", "r²SCAN0 single point, 2 runs (21 atoms, 63 k-points, spin-polarised): 32 to 59 min each on 32 vCPUs (AMD EPYC).", "r²SCAN0 relaxation (21 atoms, 63 k-points, spin-polarised, 6 steps): 57 min on 32 vCPUs (AMD EPYC).", "Together these used 96 vCPU-hours."]}}